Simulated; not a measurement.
{"formula": "Cs2KCeF6", "space_group": "Fm-3m", "property": "orbital make-up of the electronic states", "method": {"name": "r²SCAN+U (U = 1 eV on Ce), with Löwdin's projections of the states", "program": "dft", "known_error": "We haven't tested it with a U on an f shell, and without a U another choice of orbitals often changes a share by 10 to 60% of itself, and typically moves a centre by 0.1 eV, or by 0.3 for an early metal's d and 0.7 for a metal's p."}, "notes": ["The DFT code projects the states on free atoms' orbitals, made orthogonal by Löwdin's method, and our own script averages over energy, so counts and shares are approximate.", "A shell's centre is the mean energy of the middle 80% of its filled states, over all its element's atoms, and its marks are the means around their 10% and 90% points. Its count includes its share of the bonds, so a formally empty shell has one too.", "What a shell has below the lowest energy that is counted, as in the 2s bands of N, O and F, is left out, so its count can be short.", "Energies are from the valence-band top, and states are counted down to −12 eV, or −17 for Cs 5p and K 3p. A shell may have gaps between its marks, so its centre is a mean and needn't be a level. Weight in a distant band can pull a mark far out, and the centre too.", "The U lowers the filled states of the shell that it acts on and raises the empty ones, so these figures depend on its size.", "The shares of the highest filled and the lowest empty state are means over any states that are degenerate with them. Those within 0.3 eV can differ, since a flatter band nearby can outweigh that state.", "The rest of the states lies in shells that aren't named, such as most elements' outer s, or in no orbital, as between the atoms. At the lowest empty state it is so large that the named shells are a poor description. Most metals' empty p shells aren't projected on, so their neighbours' counts and shares take in part of that weight.", "The empty d shell of Cs isn't projected on, so the other atoms' shares take in part of that weight.", "The d shell of Ce is wide enough to take in part of the neighbours' states, so its weight in the filled states can be too high.", "These states are calculated without spin–orbit coupling, which would split Ce 4f and Cs 5p.", "The remaining notes are on the crystal's structure and ground state.", "In our tests on UO₂, CeO₂ and CeF₃, the gap in r²SCAN+U was about 1 to 3 eV too narrow (against the measured gaps in Chen and Kaltsoyannis, J. Phys. Chem. C 126, 11426, 2022; Lukens et al., Chemical Science, 2023; and Itoh et al., Journal of Luminescence, 2009).", "r²SCAN+U can choose the wrong magnetic order, or give one to a crystal that really has none."], "caution": "The crystal's structure or ground state is in some doubt; see the notes after the results.", "structure": {"cell": {"a": 9.658}, "sites": [["Cs", "8c", 0.25, 0.25, 0.25], ["K", "4a", 0, 0, 0], ["Ce", "4b", 0.5, 0.5, 0.5], ["F", "24e", 0.2633, 0, 0]], "relaxed_in": "r²SCAN+U (U = 1 eV on Ce)", "starting_structure": "a calculated one from the Materials Project"}, "values": {"filled_shells": {"Cs 5p": {"electrons_per_atom": 5.9, "centre_eV": -9.78, "lower_mark_eV": -9.9, "upper_mark_eV": -9.7}, "K 3p": {"electrons_per_atom": 6.0, "centre_eV": -13.53, "lower_mark_eV": -13.6, "upper_mark_eV": -13.5}, "Ce 5d": {"electrons_per_atom": 1.0, "centre_eV": -6.03, "lower_mark_eV": -7.6, "upper_mark_eV": -5.8}, "Ce 4f": {"electrons_per_atom": 1.2, "centre_eV": -0.55, "lower_mark_eV": -5.2, "upper_mark_eV": 0.0}, "F 2p": {"electrons_per_atom": 5.6, "centre_eV": -5.44, "lower_mark_eV": -6.1, "upper_mark_eV": -5.0}}, "shares_within_0.3_eV_of_the_valence_band_top_percent": {"Ce 4f": 100}, "shares_within_0.3_eV_of_the_conduction_band_bottom_percent": {"Ce 4f": 94, "F 2p": 3, "the rest": 3}, "shares_of_the_highest_filled_state_percent": {"Ce 4f": 100}, "shares_of_the_lowest_empty_state_percent": {"the rest": 100}, "other_spins_edge_below_the_valence_band_top_eV": 4.76, "other_spins_edge_above_the_conduction_band_bottom_eV": 0.02, "top_and_bottom_have_opposite_spins": false}, "ground_state": {"method": "r²SCAN+U", "program": "dft", "energy_above_hull_meV_per_atom": 12, "magnetic_order": "ferromagnetic", "kind_of_order_is_decided_in_this_method": false}, "notes_on_the_results": {"notes": ["The highest energy at which Cs 5p holds most of the states is −9.59 eV, and the next band begins 3.15 eV above that. The highest energy at which K 3p holds most of the states is −13.49 eV, and the next band begins 3.50 eV above that.", "The remaining notes are on the crystal's structure and ground state.", "Another structure of this formula, one from Alexandria in space group P-1, lies 10 meV per atom below the crystal.", "The magnetic order is undecided, since the lowest states are too close to rank with confidence.", "The electrons with a U may settle in several states, and this is the lowest that a search found in this cell."]}, "run_times": {"this_property": ["r²SCAN+U single point with density of states (10 atoms, 5×5×5 k-mesh, 10×10×10 k-mesh for the density of states, spin-polarised): 17 s on 16 vCPUs (Intel Xeon)."]}}